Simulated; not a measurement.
{"formula": "LiLa2NbO6", "space_group": "P2_1/c", "property": "spin–orbit splittings at the band edges", "method": {"name": "r²SCAN with spin–orbit coupling", "program": "dft", "known_error": "In our tests on 11 semiconductors with no atom heavier than tellurium, r²SCAN's split-off energies were typically 5% under the measured ones (in Carrier and Wei, arXiv:cond-mat/0403409), while its gaps are usually too narrow, and its spin splittings have had only one test against measurement (Sakano et al., arXiv:1205.3005)."}, "notes": ["The bands, and so the gap, were made self-consistent with spin–orbit coupling, with no atom moved.", "The crystal has an inversion, which with time reversal keeps every level twofold, so no band's spins are split.", "Coordinates of k are in the reciprocal axes of the conventional cell.", "The remaining notes are on the crystal's structure and ground state.", "In a wide-gap oxide of Ti, V, Nb, Ta, Mo or W, the gap in r²SCAN is typically 0 to 15% below the measured edge of absorption, by our tests."], "values": {"r²SCAN_gap_without_the_coupling_eV": 3.95, "r²SCAN_gap_with_the_coupling_eV": 3.95, "valence_top_at": "near k = (0, 0.46, 0)", "conduction_bottom_at": "Γ", "valence_spin_splitting_meV": 0, "valence_spin_splitting_coefficient_α_eV_Å": 0, "conduction_spin_splitting_meV": 0, "conduction_spin_splitting_coefficient_α_eV_Å": 0}, "structure": {"cell": {"a": 5.62, "b": 5.776, "c": 9.712, "beta": 125.07}, "sites": [["Li", "2a", 0, 0, 0], ["La", "4e", 0.238, 0.0509, 0.7482], ["Nb", "2d", 0.5, 0, 0.5], ["O", "4e", 0.1677, 0.1901, 0.454], ["O", "4e", 0.2603, 0.7156, 0.4482], ["O", "4e", 0.3531, 0.0311, 0.2596]], "relaxed_in": "r²SCAN", "starting_structure": "a calculated one from the Open Quantum Materials Database"}, "ground_state": {"method": "r²SCAN", "program": "dft", "energy_above_hull_meV_per_atom": 5, "magnetic_order": "none"}, "notes_on_the_results": {"notes": ["Without the coupling, neither edge is a threefold level that lies clear of the other bands, so no split-off energy is given."]}, "run_times": {"this_property": ["r²SCAN+SOC single point with band energies (20 atoms, 36 k-points, with a search for the band edges over many further k-points): 20 s on 16 vCPUs (AMD EPYC)."]}}